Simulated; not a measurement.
{"step": "Ir(acac)(CO)2* → Ir(acac)(CO)* + CO*", "covered_by": "NH*, 6 in the cell, or 3.7 a nm²", "abbreviations": {"acac": "acetylacetonate, C5H7O2"}, "face": "Ir(111)", "about": "Part of a network of reactions for the thermal atomic layer deposition of Ir on itself. The slab was cut from the crystal at rev-vdW-DF2's lattice (a = 3.859 Å), and is 11.1 Å thick, with its lowest 67% of atoms held. In rev-vdW-DF2's tests of this slab with Cl, CO and an adatom, a finer k-mesh than the energies' moved an energy of adsorption by up to 0.02 eV (1.0%), a wider cell (where the site was the same) by 0.05 eV (2.3%), and more held layers by 0.06 eV (2.9%), where the percentages are of those energies' mean size.", "method": "Plane-wave PAW DFT in our DFT code. rev-vdW-DF2 made the structures and vibrations, from starts that learned potentials proposed, and r²SCAN+rVV10, optB88-vdW and RPBE are single points on those structures. optB88-vdW is close kin to rev-vdW-DF2, so their agreement shows little. RPBE has no dispersion, so it binds large fragments too weakly, to the slab and to each other. A star marks what is adsorbed. Energies are electronic, with no zero-point energy unless they say so. PET-MAD ran with D3 dispersion. The slab is Ir150, with its lowest 100 atoms held, in a cell of 1.61 nm² by 30 Å, with a dipole correction. Its k-mesh is 2×2 shifted for structures and 3×3 shifted for energies, which are extrapolated from a Gaussian smearing of 0.2 eV. Each energy had a search for lower electronic states. rev-vdW-DF2's also tested for a magnet, and the other methods have spin only where it found one. In a bond or a structure the slab's atoms are marked (s) and the layer's (l), and z is from the slab's highest atom under the layer alone. Atoms count as bonded within 1.22 times the sum of their covalent radii plus 0.1 Å, and hollows of different stacking aren't told apart. Wavenumbers are with the slab held still, so by the reduced mass the stretch of a bond to one of its atoms is too low, by up to about half where that atom is much the lighter. The layer is held still too, so the stretch of a heavy atom's bond to one of its light atoms can be several times too low. The layer's copies are spectators, and whatever the equation names is added to them. Every structure has that same count, which stay whole on the slab but are arranged anew, and its energy is taken against the layer alone, as its own search arranged it, which needn't be the lowest way. What is added can squeeze the spectators into the rest of a small cell, which can cost more than on a wide face at this coverage. Only a metal atom that is added, bare or in a complex, may bond to spectators, and not if one of its ligands is their like. Any other bond to one counts as another species, and so as another step. Whether such a layer would form, or last at a process's temperature, isn't tested here. Each reactant and product is at its lowest found, in a cell of its own with the whole layer. But Ir(acac)(CO)2* was sought by landing the free molecule, so a lower form may lie behind a barrier. A path may pass through such a form, and the values still count from the given one.", "the_layer_alone_in_rev-vdW-DF2": {"copies_by_their_bonds": {"N to 3 Ir": 6}}, "search": "The learned potential PET-MAD began 18 scans and 40 guesses with the bonds half made, tried tops in 80 further arrangements of the spectators, and refined the lowest. DFT tried 3 of its lowest paths, and a lower one may exist. Moves between sites, of the spectators too, are taken to be faster than the step.", "known_errors": ["Against 15 barriers of small molecules on Ru, Rh, Ir and NiAl, derived from measurements (three are those of functionals that match molecular beams, one of them RPBE), the mean absolute error was 0.41 eV (46% of the mean size) in rev-vdW-DF2, 0.50 (55%) in r²SCAN+rVV10, 0.35 (39%) in optB88-vdW and 0.16 (18%) in RPBE. On average rev-vdW-DF2 put the 7 from the gas 0.56 eV (77%) too low, the 5 splittings on the surface 0.29 eV (31%) too low and the 3 recombinations 0.28 eV (22%) too high. In rev-vdW-DF2, 29 differences between them of over 0.2 eV (0.87 on average) were 58% off, and 86% had the right sign. So rev-vdW-DF2 missed our pass mark (0.2 eV and 25%, with differences under 50% off and 85% right in sign). RPBE met it. Trends between faces are barely tested. No measured case had a halogen, a precursor or a large ligand, or was on Mo or a silicide.", "In all 26 whole reactions that were checked against tabulated enthalpies (of metal halides, carbonyls and RuO₄), all four methods put the way from the gaseous precursor to the film too far uphill, by a mean 1.6 to 1.9 eV a molecule (47% to 57% of the mean size). Their spread doesn't show this error, and how it's shared among the steps is unknown.", "That check is of clean faces. Among spectators only two values were checked, water's binding among O on Ru and CO's barrier to burning among O on Rh (with 0.44 of a layer, against the measured 0.5), and the mean absolute error was 0.18 eV (20% of the mean size) in rev-vdW-DF2, 0.33 (37%) in r²SCAN+rVV10, 0.18 (21%) in optB88-vdW and 0.27 (30%) in RPBE. These are too few for a pass.", "A lower arrangement may exist. A fragment that is no step's reactant has seldom had such a start.", "Of 161 random states and tops on covered faces, a search twice as long from another seed found one lower by over 0.1 eV for 29 (18%), by 1.12 eV at most, and only a higher one for 25. It found one for 1 of the 2 that had none.", "In 14 random cases with no spin in the narrower cells, VASP's r²SCAN+rVV10 gave the saddles' heights over their two ends within 0.008 eV of this program's on average (1.0% of their mean size), and 0.04 eV at worst."], "outcome": "The top is a saddle that was converged on DFT's forces, with a negative curvature along its mode. DFT relaxations from its two sides gave the structures before and after it. Those could stop at 0.05 eV/Å, so either may be a shelf and no true minimum.", "top_above_the_reactants_eV": {"covered": {"rev-vdW-DF2": 0.69, "r²SCAN+rVV10": 0.75, "optB88-vdW": 0.66, "RPBE": 0.5, "range": "0.25 eV, 38% of their mean size (0.09 eV without RPBE)"}, "clean": {"rev-vdW-DF2": 0.42, "r²SCAN+rVV10": 0.35, "optB88-vdW": 0.45, "RPBE": 0.79}}, "top_above_the_free_molecule_eV": {"covered": {"rev-vdW-DF2": -1.94, "r²SCAN+rVV10": -2.43, "optB88-vdW": -2.01, "RPBE": 0.09, "range": "2.52 eV, 156% of their mean size (0.49 eV without RPBE)", "signs": "differ, but only by RPBE's"}, "clean": {"rev-vdW-DF2": -2.57, "r²SCAN+rVV10": -3.22, "optB88-vdW": -2.55, "RPBE": -0.18}}, "rise_of_the_top_from_the_clean_face_eV": {"rev-vdW-DF2": 0.63, "r²SCAN+rVV10": 0.78, "optB88-vdW": 0.54, "RPBE": 0.26, "range": "0.52 eV, 94% of their mean size (0.24 eV without RPBE)", "signs": "agree"}, "entrance": "PET-MAD pressed the molecule through the layer onto the slab and lifted it off in several ways, and DFT relaxed only the highest point of the lowest one or two, with the height of its centre held and springs that keep its bonds from stretching far, which can raise it. A point whose layer then moved by over 0.8 Å is passed over, so the easiest way in may be lower. It lay 2.6 Å from the slab, and at -0.68 eV against the free molecule in rev-vdW-DF2. So no clear barrier over the gas was seen, but the potential may hide one further in.", "rates": {"about": "By transition-state theory, at kT/h over the highest in free energy of the top and the two sides, with no tunnelling, diffusion or count of equivalent paths. Where two fragments meet, a constant is per site, and is to be multiplied by both coverages. The adsorbate's atoms vibrate harmonically on a rigid slab, with imaginary modes and those under 50 cm⁻¹ raised to that, which understates the entropy of what is loosely bound. They leave out the layer's own vibrations and the entropy of its arrangements. The products apart have no energy here, so no rise to them is counted.", "°C": [200, 300, 400], "forward": {"rev-vdW-DF2_zero_point_change_to_the_top_eV": -0.02, "rev-vdW-DF2_prefactor_over_the_top_at_300_°C_per_s": "1.2e+13", "log10_rate_constant_per_s": {"rev-vdW-DF2": [5.9, 7.2, 8.1], "r²SCAN+rVV10": [5.2, 6.6, 7.6], "optB88-vdW": [6.2, 7.4, 8.3], "RPBE": [7.9, 8.8, 9.5], "range": [2.7, 2.2, 1.9], "range_without_RPBE": [1.0, 0.8, 0.7]}}, "from_the_gas": {"about": "Of an ideal gas that is trapped at every collision, and then either leaves or takes this step, on 15 sites a nm². It assumes a free way to where the path begins, which may be a ready hole in the layer, so the real chance may be orders of magnitude lower.", "collisions_per_site_and_s_at_10_Pa": [4300.0, 3900.0, 3600.0], "log10_chance_per_collision_if_the_way_in_is_free": {"rev-vdW-DF2": [0.0, 0.0, 0.0], "r²SCAN+rVV10": [0.0, 0.0, 0.0], "optB88-vdW": [0.0, 0.0, 0.0], "RPBE": [-7.2, -7.0, -6.7], "range": [7.2, 7.0, 6.7], "range_without_RPBE": [0.0, 0.0, 0.0]}}}, "in_rev-vdW-DF2": {"apart": {"Ir(acac)(CO)2*": "Ir to 3 Ir; C to 1 Ir (×2)"}, "along_the_path": {"before": {"eV_against_the_top_on_the_structures_mesh": -0.67, "parting_Ir1–C18_Å": 2.04, "bonded": "Ir to 3 Ir; C to 1 Ir (×2)"}, "top": {"eV_against_the_top_on_the_structures_mesh": 0.0, "parting_Ir1–C18_Å": 2.93, "bonded": "Ir to 3 Ir; C to 1 Ir (×2)"}, "after": {"eV_against_the_top_on_the_structures_mesh": -0.17, "parting_Ir1–C18_Å": 3.35, "bonded": "Ir to 3 Ir; C to 1 Ir (×2)"}}, "at_the_top": {"bonds_to_the_slab_Å": {"Ir1–Ir(s)": [2.56, 2.67, 2.96], "C16–Ir(s)": [2.03], "C18–Ir(s)": [1.83]}, "own_bonds_Å": {"C2–C6": 1.5, "Ir1–O7": 2.04, "C6–O7": 1.29, "C6–C8": 1.4, "C8–C10": 1.4, "C10–C11": 1.5, "Ir1–O15": 2.07, "C10–O15": 1.29, "Ir1–C16": 1.96, "C16–O17": 1.19, "C18–O19": 1.17}, "bader_charge_e": -0.35, "bader_charges_e": {"Ir1": 0.64, "C2": 0.01, "C6": 0.74, "O7": -1.07, "C8": -0.05, "C10": 0.73, "C11": 0.01, "O15": -1.06, "C16": 0.79, "O17": -1.1, "C18": 0.92, "O19": -1.12}, "work_function_eV": {"the_layer_alone": 4.24, "with_it": 4.12}, "wavenumbers_cm-1": "46i 42 51 57 60 74 80 94 121 128 134 139 161 175 221 228 250 260 392 409 426 432 466 485 504 516 527 583 635 671 775 927 934 998 1007 1011 1014 1172 1262 1341 1344 1359 1405 1416 1426 1432 1506 1510 1756 1938 2902 2921 2995 3001 3048 3051 3102", "to_the_nearest_spectators_Å": ["O15–H(l) 2.21", "C8–H(l) 2.79", "C18–N(l) 3.16"], "structure_Å": "Ir1 0.00 0.00 2.11; C2 -1.89 3.42 3.92; H3 -2.10 3.91 2.95; H4 -2.75 3.58 4.59; H5 -1.00 3.90 4.34; C6 -1.62 1.97 3.67; O7 -0.52 1.75 3.03; C8 -2.53 0.98 4.07; H9 -3.43 1.31 4.58; C10 -2.34 -0.40 3.93; C11 -3.40 -1.36 4.38; H12 -3.94 -1.72 3.49; H13 -4.12 -0.89 5.06; H14 -2.94 -2.23 4.87; O15 -1.32 -0.96 3.38; C16 1.18 -1.56 2.04; O17 1.71 -2.25 2.86; C18 2.65 1.24 2.08; O19 2.91 1.41 3.21; Ir(s) -1.73 -1.18 0.02; Ir(s) -0.39 1.16 -0.14; Ir(s) 1.07 -1.30 0.04; Ir(s) 2.40 1.08 0.28; H(l) -1.69 -2.78 2.18; H(l) -4.43 1.85 2.21; N(l) 2.36 4.27 1.19"}}, "run_times": ["a search for a fragment's layers with the learned potential PET-MAD (200 atoms): 5,851 s on 16 vCPUs (AMD EPYC).", "anneals by molecular dynamics, and relaxations with a learned potential, and not DFT (162 atoms): 202 s on one shared H100.", "relaxations with a learned potential, and not DFT (162 atoms): 1 s on one shared H100.", "rev-vdW-DF2 relaxation of a slab in our DFT code, 5 runs (162 atoms): 219 to 649 s each on 16 vCPUs (AMD EPYC, Intel Xeon).", "a run of our DFT code that needed more memory, 3 runs (162 to 181 atoms): 349 to 868 s each on 16 vCPUs (AMD EPYC, Intel Xeon).", "rev-vdW-DF2 single point on a slab in our DFT code, with a search for lower electronic states, 3 runs (162 to 181 atoms): 749 to 1,000 s each on 32 vCPUs (AMD EPYC).", "a search for a fragment's poses with the learned potential PET-MAD (169 atoms): 3,458 s on 16 vCPUs (AMD EPYC).", "a search for a step's saddles with the learned potential PET-MAD, 2 runs (169 to 181 atoms): 2,086 to 2,780 s each on 16 vCPUs (AMD EPYC).", "a search for a fragment's poses among spectators with the learned potential PET-MAD (181 atoms): 2,163 s on 16 vCPUs (AMD EPYC).", "rev-vdW-DF2 search for a saddle and its ends in our DFT code, with the learned potential PET-MAD choosing the steps (181 atoms): 5,617 s on 16 vCPUs (Intel Xeon).", "r²SCAN+rVV10 single point on a slab in our DFT code, with a search for lower electronic states, 2 runs (162 to 181 atoms): 605 to 1,531 s each on 16 vCPUs (AMD EPYC, Intel Xeon).", "optB88-vdW single point on a slab in our DFT code, with a search for lower electronic states, 2 runs (162 to 181 atoms): 221 to 230 s each on 16 vCPUs (AMD EPYC).", "RPBE single point on a slab in our DFT code, with a search for lower electronic states, 2 runs (162 to 181 atoms): 182 to 568 s each on 16 vCPUs (AMD EPYC, Intel Xeon).", "rev-vdW-DF2 single point on a slab in our DFT code, with a search for lower electronic states (162 atoms): 107 s on 16 vCPUs (AMD EPYC).", "rev-vdW-DF2 force constants of an adsorbate by finite differences in our DFT code, 4 runs (181 atoms): 1,874 to 3,471 s each on 16 vCPUs (AMD EPYC, Intel Xeon)."]}